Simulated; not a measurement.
{"formula": "SrLa2SnO6", "space_group": "R3", "property": "effective masses", "method": {"name": "r²SCAN without spin–orbit coupling or phonons, as the bare bands' conductivity masses, averaged over each edge's carriers at 300 K", "program": "The DFT code and BoltzTraP2 26.3.1", "known_error": "In our tests against HSE06 with spin–orbit coupling, r²SCAN's mean masses were 8% off for the electrons of 12 semiconductors and 13% off for the holes of nine, which were mostly too light."}, "notes": ["A carrier's mass is the harmonic mean over directions.", "The distance to the next band is the least at one k-point, among the states within 0.1 eV of the edge.", "Coordinates of k are in the reciprocal axes of the conventional cell.", "The remaining notes are on the crystal's structure and ground state.", "The gap in r²SCAN is typically 20 to 30% too narrow, by our tests."], "structure": {"cell": {"a": 6.012, "c": 15.074}, "sites": [["Sr", "3a", 0, 0, 0], ["La", "3a", 0, 0, 0.23], ["La", "3a", 0, 0, 0.7304], ["Sn", "3a", 0, 0, 0.5096], ["O", "9b", 0.0113, 0.7377, 0.6], ["O", "9b", 0.0568, 0.3443, 0.1094]], "relaxed_in": "r²SCAN", "starting_structure": "a calculated one from the Alexandria database"}, "values": {"electron_mass_mₑ": 0.59, "electron_masses_by_direction_mₑ": {"in the ab plane": 0.66, "along c": 0.49}, "electron_density_of_states_mass_mₑ": 0.58, "effective_density_of_conduction_states_at_300_K_per_cm3": 1.1e+19, "conduction_bottom_at": "Γ", "distance_to_the_next_conduction_band_eV": 0.92, "hole_mass_mₑ": 2.8, "hole_masses_by_direction_mₑ": {"in the ab plane": 2.1, "along c": 7.2}, "hole_density_of_states_mass_mₑ": 6.1, "effective_density_of_valence_states_at_300_K_per_cm3": 3.8e+20, "valence_top_at": "zone-boundary point k = (0.5, 0, 0.5)", "distance_to_the_next_valence_band_eV": 0.06}, "ground_state": {"method": "r²SCAN", "program": "dft", "energy_above_hull_meV_per_atom": 75, "magnetic_order": "none"}, "run_times": {"this_property": ["r²SCAN single point with band energies (10 atoms, 4×4×4 k-mesh, bands at 60 k-points): 16 s on 4 vCPUs (AMD EPYC).", "r²SCAN single point with band energies, 4 runs (10 atoms, 4×4×4 k-mesh): from 12 s (bands at 268 k-points) to 21 s (bands at 300 k-points) on 16 vCPUs (AMD EPYC), summing to 67 s.", "BoltzTraP2, band interpolation and Boltzmann transport (10 atoms, 5 bands, 588 irreducible k-points): 13 s on 4 vCPUs (AMD EPYC).", "Together these used 20 vCPU-minutes."]}}